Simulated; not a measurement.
{"title": "the first reaction of Br₂ near the Ge–Ge dimer bond of (*Ge)₂(*GeH)GeBr, on Ge(100)-(2×1), with one H on each dimer atom", "sort": "an etchant's first reaction at a bond", "process": "chemical etching, by neutral molecules or atoms in a vacuum, with no ions, light or solvent", "equation": "the surface + Br₂(g) → Br (on a further H73) + Br (on the site's own Ge49 and its neighbour Ge52), with the surface's Ge49–Ge52 (the named bond) and Ge50–H73 parted, which frees HBr", "notation": "A star marks an atom that is bound to the rest of the solid, a dot a dangling bond, and (g) one molecule or atom in the gas.", "surface": "Ge(100)-(2×1), with one H on each dimer atom. On the reacting Ge atom, Br took the place of H.", "molecules": ["Br₂, bromine"], "method": {"slab": "The slab was cut from the bulk crystal, with 7 atomic layers and an H-capped back. The lowest 2 layers and their H are held. For this record DFT relaxed all but the 32 held atoms of the slab's 80 (Ge₅₆H₂₃Br), in a periodic cell of 11.31 by 11.31 Å at 90° (1.28 nm²) that is 27.5 Å high. The cell's sides and the held atoms' places were set beforehand, with our DFT code, another plane-wave PAW code.", "dft": "Plane-wave PAW DFT in VASP 6.6.1, with a cutoff of 500 eV, a 2×2 mesh of k-points shifted from Γ by 0.5 and 0.5 of a step, Gaussian smearing of 0.01 eV and a dipole correction. Each gas is one molecule in a box, at the same cutoff. The PAW datasets are VASP's Br_GW, Ge_GW, Ge_d and H_GW, whose projectors are applied in real space on slabs. Of an element's two, the one with the d shell as valence is for its atoms in the bonds that the search named, those that leave, those bound to N, O or F before the step, and a gas's. Structures were converged on r²SCAN+rVV10's own forces, to 0.045 eV/Å unless a doubt says otherwise, by our optimiser, in which a learned potential only chooses the next point. Each energy is then a single point from a fresh start, with its total moment held at a whole number. Where a closed shell on a slab had orbitals that polarise easily, or a narrow gap, a start with opposed moments was tried too, and a triplet if that won, if the gap was narrow or, in r²SCAN+rVV10, if one atom had filled and empty levels close together. A molecule with a small gap was tried at other total moments. Other methods began from r²SCAN+rVV10's moments, and on a slab kept an open shell's total. The lowest state is given, and that search can miss a lower one. The values in HSE06-D3(BJ), rev-vdW-DF2 and RPBE are such single points on r²SCAN+rVV10's structures, and not those methods' own minima or saddles. RPBE has no dispersion term, so can put a state that dispersion binds, as it does a large adsorbed molecule, far too high. Short launches in RPBE start each run, seed its spins, and print the charges of r²SCAN+rVV10's orbitals, which they then hold still. Their energies and forces, of which VASP can warn, aren't used. HSE06's exact exchange is on VASP's coarser grid (PRECFOCK = Fast), which by an estimate puts about 1% of such cases off by 0.02 to 0.05 eV, or over 10% of a small value.", "search": "Paths were searched with the potential PET-MAD (PET-MAD-S 1.6, learned from r²SCAN without spin), with D3(BJ) added. From 3 choices of reacting atoms it relaxed 112 poses with the bonds half made, tried to climb from 17 of them to saddles, and drove the bonds from 10 other starts, and found 16 paths, repeats included. The choices were of these sorts: end on; side on. 4 of the lowest paths were then tried in DFT. The record gives one that runs downhill from the gas if there is one, and otherwise the lowest, preferring those without side reactions. Each saddle has a negative curvature in DFT, and was followed down on both sides. A lower path, or another reaction altogether, may exist. Any barrier between the gas and the path's start wasn't searched for in DFT. Beside those counts, a second search from 40 new starts, with another learned potential, offered DFT one further path. The path that is given came from it. Paths that begin after some other reaction were refused.", "zero_point_terms": "They are harmonic, from the vibrations of 7 atoms at and around the reacting bonds, with all the others held. DFT's are from central differences of 0.03 Å, which soften the turning of an X–H, so that a free H₂'s or HF's reads up to about 200i cm⁻¹. "}, "known_errors": ["Where 17 saddles from the same search were set against experiments, mostly for small molecules on silicon and metals, r²SCAN+rVV10's energy from the gas was off by 0.38 eV on average (70% of their mean size), and too low in 16. Against seven measured activation energies of eliminations from silanes, halodisilanes and germanes in the gas, r²SCAN+rVV10 with zero-point terms was off by 0.18 eV on average (8%), and missed our mark on the changes between like reactions (0.28 eV off, or about 100% of their mean size). On those molecules ωB97M-V (7%) and CCSD(T) (5%) met our marks. The highest step of one atom's removal didn't predict the measured activation energies of eight whole etches of Si and SiO₂, and missed our mark. Three of those, all by halogens or their atoms, had a stage for which no path to a stable product was found, and the other five were off by 0.8 eV on average (about 80%). These checks, and any counts of repeated searches, are from calculations in our DFT code, another code. The quickest 26 of 28 steps that were searched afresh in both codes had the same sort of outcome, though in one a search found only a part of the path. Their r²SCAN+rVV10 barriers and other energies differed by a mean 0.018 eV (under 2%), and by at most 0.05 eV but for two reaction energies (0.13 and 0.28 eV), whose searches probably found different products. The other 2 weren't compared.", "In a random 44 steps with a whole barrier, a harder search from another seed moved that by a mean 0.04 eV (3%), and lowered no highest saddle by over 0.05 eV, but in two it found only a barrier 0.3 or 0.5 eV (5 or 48%) higher. Of eight with a partial or stray path, it lowered one by 1.05 eV (75% of those barriers' mean). Of 11 with no barrier, it gave a saddle in one. ", "Energies are electronic ones, extrapolated to no smearing, with no zero-point, thermal or entropy terms and no spin–orbit coupling. They hold for this slab and coverage, and the slab's size wasn't varied for this case.", "Only this bond was searched, so the etchant may react more easily at another. "], "doubts": ["Some of these results are doubtful; see the notes after them."], "reacting_bonds": {"mechanism_searched": "A search for the cleavage of just this bond found no path from the whole etchant and surface. So this one asked only for one Br–Br bond's parting beside it, and the equation tells what followed.", "how_the_search_began": "end on", "bonds_to_break": ["Br81–Br82"], "pairs_that_the_search_drew_together": ["Ge52–Br81"]}, "outcome": "One saddle was found on the path.", "values": [{"quantity": "barrier", "definition": "The energy of the saddle less that of the adsorbed complex. The path itself starts 0.11 eV above the latter, and no barrier between those two was calculated.", "eV": {"r²SCAN+rVV10": 0.35, "HSE06-D3(BJ)": 0.43, "rev-vdW-DF2": 0.24, "RPBE": 0.51}}, {"quantity": "saddle's energy from the gas", "definition": "The energy of the saddle less that of the reactants apart. It's negative where the saddle lies below the gas's level.", "eV": {"r²SCAN+rVV10": -0.08, "HSE06-D3(BJ)": -0.02, "rev-vdW-DF2": -0.23, "RPBE": 0.48}}, {"quantity": "reverse barrier", "definition": "The energy of the saddle less that of the path's end.", "eV": {"r²SCAN+rVV10": 1.07, "HSE06-D3(BJ)": 1.22, "rev-vdW-DF2": 1.08, "RPBE": 1.1}}, {"quantity": "adsorption energy", "definition": "The energy of the adsorbed complex less that of the reactants apart. It's negative where the gas binds, before it reacts. Only places near the reacting sites were searched.", "eV": {"r²SCAN+rVV10": -0.43, "HSE06-D3(BJ)": -0.46, "rev-vdW-DF2": -0.47, "RPBE": -0.03}}, {"quantity": "reaction energy", "definition": "The energy of the path's end less that of the reactants apart. It's negative where the step releases energy. The product is the minimum in which this path ends, and may not be the lowest.", "eV": {"r²SCAN+rVV10": -1.14, "HSE06-D3(BJ)": -1.24, "rev-vdW-DF2": -1.31, "RPBE": -0.62}}], "states": {"about": "All of these are r²SCAN+rVV10's, unless a key names another method. An atom's number is its place in the cell, and a bonded neighbour is any atom within about 1.3 times the sum of the covalent radii, which at a saddle can be a mere contact. Energies count from the surface before the step, with any arriving gas far away. An imaginary wavenumber is from DFT's curvature along a direction that the optimiser's model gave, so its size is roughly a lower limit. Stiff vibrations are the harmonic ones above 1300 cm⁻¹, of the atoms around the reacting bonds alone. A slab's gap and edges are those of the whole thin slab at its k-points, surface states and underside included, so they aren't the material's own. Those points omit Γ, so they can overstate even the slab's gap, and serve only to compare states. Where a molecule has no bound empty level, its LUMO is a state of its box. The dipole is the whole cell's, and is positive where its positive end is on top. Bader's charges are left out where their basins were doubtful, and on a slab with covalent bonds between like atoms, where their signs can mislead. Hirshfeld's are on another scale, and are usually several times smaller. ", "in_order": [{"state": "the surface before the step", "is": "a minimum", "stiff_vibrations_per_cm": [2065], "bonded_neighbours_Å": {"Ge52": "H75 1.54, Ge45 2.45, Ge44 2.45, Ge49 2.51"}, "hirshfeld_charges_e": {"Ge52": 0.06}, "gap_eV": {"r²SCAN+rVV10": 1.39, "HSE06-D3(BJ)": 1.75}, "band_edges_from_the_vacuum_eV": {"r²SCAN+rVV10": {"highest_filled": -5.21, "lowest_empty": -3.82}, "HSE06-D3(BJ)": {"highest_filled": -5.41, "lowest_empty": -3.66}}, "dipole_e_Å": -0.23}, {"state": "the arriving gas", "is": "a molecule of Br₂", "lengths_Å": {"Br81–Br82": 2.29}, "bonded_neighbours_Å": {"Br81": "Br82 2.29", "Br82": "Br81 2.29"}, "hirshfeld_charges_e": {"Br81": 0.0, "Br82": 0.0}, "homo_lumo_gap_eV": {"r²SCAN+rVV10": 2.64, "HSE06-D3(BJ)": 3.7}}, {"state": "the adsorbed complex", "is": "a minimum off the path, the lowest that was found with the gas whole, which may lie at another site", "energy_eV": -0.43, "lengths_Å": {"Br81–Br82": 2.34, "Br81–Br80": 2.96, "Br82–H74": 3.0}, "stiff_vibrations_per_cm": [2080], "bonded_neighbours_Å": {"H74": "Ge51 1.54", "Br80": "Ge49 2.39", "Br81": "Br82 2.34", "Br82": "Br81 2.34"}, "hirshfeld_charges_e": {"H74": -0.06, "Br80": -0.07, "Br81": 0.0, "Br82": -0.06}, "gap_eV": {"r²SCAN+rVV10": 1.35, "HSE06-D3(BJ)": 1.76}, "dipole_e_Å": -0.45}, {"state": "the path's start", "is": "a minimum", "energy_eV": -0.32, "lengths_Å": {"Br81–Br82": 2.35, "Ge52–Br81": 3.24}}, {"state": "the saddle", "is": "a saddle", "energy_eV": -0.08, "lengths_Å": {"Br81–Br82": 2.47, "Ge52–Br81": 2.89}, "stiff_vibrations_per_cm": [2060], "bonded_neighbours_Å": {"Ge52": "H75 1.54, Ge45 2.46, Ge44 2.48, Ge49 2.78, Br81 2.89", "Br81": "Br82 2.47, Ge52 2.89, Ge49 2.92", "Br82": "Br81 2.47"}, "hirshfeld_charges_e": {"Ge52": 0.07, "Br81": 0.03, "Br82": -0.12}, "gap_eV": {"r²SCAN+rVV10": 0.88, "HSE06-D3(BJ)": 1.25}, "dipole_e_Å": -0.61, "other_bonds_since_the_reactants": "Ge49–Br81 formed"}, {"state": "the path's end", "is": "a minimum", "energy_eV": -1.14, "lengths_Å": {"Br81–Br82": 4.03, "Ge52–Br81": 2.48}, "stiff_vibrations_per_cm": [2052], "bonded_neighbours_Å": {"Ge52": "H75 1.54, Ge44 2.43, Ge45 2.43, Br81 2.48", "Br81": "Ge52 2.48, Ge49 2.57", "Br82": "H73 1.48"}, "hirshfeld_charges_e": {"Ge52": 0.14, "Br81": 0.04, "Br82": -0.15}, "gap_eV": {"r²SCAN+rVV10": 1.43, "HSE06-D3(BJ)": 1.79}, "dipole_e_Å": -0.53, "other_bonds_since_the_reactants": "Ge49–Br81 and H73–Br82 formed, and Ge49–Ge52 and Ge50–H73 parted"}]}, "structures": {"about": "Positions in Å of the reacting groups and the atoms that hold them, with the vacuum along +z. The minima and saddles are r²SCAN+rVV10's. The slab is periodic in its plane, so two bonded atoms may be printed a cell apart.", "the path's start": "Ge44 6.97 1.47 14.01; Ge45 9.84 4.33 14.05; Ge49 6.15 5.14 15.21; Ge52 7.93 3.36 15.26; H73 8.62 8.32 16.76; H75 8.25 2.94 16.74; Br81 8.93 4.49 18.13; Br82 9.71 6.11 19.64", "the saddle": "Ge44 6.95 1.50 13.99; Ge45 9.84 4.33 14.06; Ge49 6.09 5.21 15.29; Ge52 8.05 3.25 15.36; H73 8.65 8.39 16.75; H75 8.53 2.49 16.61; Br81 8.07 5.27 17.43; Br82 9.07 6.54 19.28", "the path's end": "Ge44 6.98 1.40 13.97; Ge45 9.93 4.39 14.00; Ge49 5.75 5.64 15.15; Ge52 8.53 2.81 15.21; H73 8.32 7.74 17.83; H75 9.27 2.04 16.33; Br81 7.15 4.18 16.73; Br82 8.00 7.26 19.19"}, "notes_on_the_results": {"doubts": ["By the path's end, Ge49–Ge52 and Ge50–H73 parted too. The search didn't ask for that, and the energies include it."]}, "run_times": ["r²SCAN+rVV10 relaxation in VASP, with the learned potential PET-MAD choosing the steps (80 atoms): 807 s on 16 vCPUs (AMD EPYC).", "r²SCAN+rVV10 single point in VASP, after a rough start in RPBE, 14 runs (80 to 82 atoms): 297 to 4,534 s each on 32 vCPUs (AMD EPYC, Intel Xeon).", "search for the step's paths with the learned potential PET-MAD and D3(BJ), 2 runs (82 atoms): 1,601 to 1,943 s each on 16 vCPUs (AMD EPYC, Intel Xeon).", "starts for a second search with the learned potential PET-MAD and D3(BJ), 2 runs (82 atoms): 149 to 303 s each on 8 vCPUs (AMD EPYC, Intel Xeon).", "searches for saddles and their ends with a learned potential, and not DFT, 2 runs (82 atoms): 57 to 154 s each on one shared H100.", "single points on a second search's paths with the learned potential PET-MAD and D3(BJ), 2 runs (82 atoms): 25 s each on 4 vCPUs (Intel Xeon).", "r²SCAN+rVV10 relaxation in VASP, with the learned potential PET-MAD choosing the steps, 10 runs (80 to 82 atoms): 299 to 2,156 s each on 32 vCPUs (AMD EPYC, Intel Xeon).", "r²SCAN+rVV10 relaxation of a molecule in VASP, with the learned potential PET-MAD choosing the steps (2 atoms): 223 s on 8 vCPUs (AMD EPYC).", "r²SCAN+rVV10 single point of a molecule in VASP, after a rough start in RPBE (2 atoms): 199 s on 8 vCPUs (AMD EPYC).", "r²SCAN+rVV10 search for saddles and their ends in VASP, with the learned potential PET-MAD choosing the steps, 2 runs (82 atoms): 9,163 to 34,098 s each on 32 vCPUs (AMD EPYC, Intel Xeon).", "search for the lowest product with the learned potential PET-MAD and D3(BJ) (82 atoms): 121 s on 16 vCPUs (Intel Xeon).", "rev-vdW-DF2 single point of a molecule in VASP, after a rough start in RPBE (2 atoms): 129 s on 8 vCPUs (Intel Xeon).", "RPBE single point of a molecule in VASP, after a rough start in RPBE (2 atoms): 41 s on 8 vCPUs (AMD EPYC).", "HSE06-D3(BJ) single point of a molecule in VASP, after a rough start in RPBE (2 atoms): 54 s on 8 vCPUs (Intel Xeon).", "rev-vdW-DF2 single point in VASP, after a rough start in RPBE, 6 runs (80 to 82 atoms): 223 to 1,044 s each on 16 vCPUs (AMD EPYC, Intel Xeon).", "RPBE single point in VASP, after a rough start in RPBE, 6 runs (80 to 82 atoms): 155 to 594 s each on 16 vCPUs (AMD EPYC, Intel Xeon).", "HSE06-D3(BJ) single point in VASP, after a rough start in RPBE, 6 runs (80 to 82 atoms): 572 to 3,495 s each on 32 vCPUs (AMD EPYC, Intel Xeon).", "r²SCAN+rVV10 force constants by finite differences in VASP, 7 runs (80 to 82 atoms): 2,977 to 8,198 s each on 32 vCPUs (AMD EPYC, Intel Xeon).", "r²SCAN+rVV10 force constants by finite differences in VASP (2 atoms): 281 s on 8 vCPUs (AMD EPYC).", "search for open lines to the bond with the learned potential PET-MAD and D3(BJ) (82 atoms): 292 s on 16 vCPUs (Intel Xeon).", "r²SCAN+rVV10 search for a direct attack in VASP, with the learned potential PET-MAD choosing the steps (82 atoms): 3,355 s on 32 vCPUs (Intel Xeon).", "search for an intact product with the learned potential PET-MAD and D3(BJ) (82 atoms): 177 s on 16 vCPUs (Intel Xeon)."]}